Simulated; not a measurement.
{"formula": "YAlS3", "space_group": "Pnma", "property": "dielectric response", "method": {"name": "r²SCAN perturbation theory, at 0 K", "program": "dft", "known_error": "In our tests against measurements, in r²SCAN, electronic permittivities of main-group and closed-shell compounds were typically 4% too high (65 crystals), and static ones under 20 were 4% off (85, mostly measured at room temperature)."}, "notes": ["The indices and the reflectance, at normal incidence, hold well below the gap and above the vibrations, and the polarisability is by Clausius and Mossotti's relation. A single permittivity is a mean over directions, and the single index and the reflectance follow from the mean electronic permittivity. The principal indices are listed lowest first, and the birefringence is their spread.", "Tensors have x along a and y in the plane of a and b, and a Born tensor is that of the atom at its site's listed position, with a row for each direction of the field. An element's sites are numbered in the structure's order.", "The listed frequencies are harmonic, at Γ and transverse, with each degenerate set given once. Stability away from Γ wasn't calculated.", "The remaining notes are on the crystal's structure and ground state.", "The gap in r²SCAN is typically 20 to 30% too narrow, by our tests."], "caution": "Some of these results are doubtful; see the notes after them.", "values": {"static_permittivity": 19.5, "electronic_permittivity": 6.82, "ionic_permittivity": 12.7, "refractive_index": 2.61, "principal_refractive_indices": [2.589, 2.602, 2.644], "birefringence": 0.056, "reflectance_below_the_gap": 0.199, "electronic_polarisability_Å3_per_formula_unit": 15.1, "static_permittivity_tensor": [[20.5, 0, 0], [0, 18.4, 0], [0, 0, 19.6]], "electronic_permittivity_tensor": [[6.99, 0, 0], [0, 6.77, 0], [0, 0, 6.7]], "born_charges_e": [{"site": "Y", "mean": 3.95, "tensor": [[4.1, 0, 0.11], [0, 3.74, 0], [0.15, 0, 4.0]]}, {"site": "Al", "mean": 3.47, "tensor": [[3.66, -0.1, 0.07], [0, 3.41, -0.15], [0.33, 0.2, 3.34]]}, {"site": "S1", "mean": -2.43, "tensor": [[-2.02, 0, -0.49], [0, -2.69, 0], [-0.46, 0, -2.57]]}, {"site": "S2", "mean": -2.5, "tensor": [[-2.87, 0.16, 0.3], [0.11, -2.23, -0.22], [0.19, -0.27, -2.39]]}], "infrared_active_frequencies_cm-1": [105, 110, 140, 147, 148, 162, 180, 195, 196, 199, 210, 246, 251, 251, 261, 265, 311, 319, 325, 343, 346, 354, 356, 367, 377], "permittivity_that_each_adds": [0.12, 0.02, 1.39, 0.1, 0.41, 0.05, 3.07, 0.58, 1.46, 0.02, 0.72, 1.27, 0.04, 1.96, 0.08, 0.06, 0.0, 0.06, 0.03, 0.72, 0.16, 0.33, 0.02, 0.0, 0.0], "other_optical_frequencies_cm-1": [61, 98, 102, 112, 115, 126, 143, 147, 156, 185, 191, 194, 200, 202, 208, 217, 226, 228, 229, 235, 235, 274, 294, 300, 306, 317, 320, 339, 340, 342, 351, 356], "highest_polar_longitudinal_frequency_cm-1": 421}, "structure": {"cell": {"a": 6.794, "b": 9.048, "c": 6.255}, "sites": [["Y", "4c", 0.1012, 0.25, 0.4641], ["Al", "4a", 0, 0, 0], ["S", "4c", 0.4713, 0.25, 0.6239], ["S", "8d", 0.1841, 0.5578, 0.6836]], "relaxed_in": "r²SCAN", "starting_structure": "a calculated one from the Alexandria database"}, "ground_state": {"method": "r²SCAN", "program": "dft", "energy_above_hull_meV_per_atom": 46, "magnetic_order": "none"}, "notes_on_the_results": {"notes": ["The k-mesh may be coarse for the vibrations. It wasn't refined further, since a small error in their forces would change the static permittivity by under 4%.", "Of the 12.7 that the ions add to the mean permittivity, 3.07 comes from the vibration at 180 cm⁻¹ (kinetic energy 58% Al and 36% S), 1.96 from that at 251 cm⁻¹ (59% S and 31% Al) and 1.46 from that at 196 cm⁻¹ (69% S, 17% Y and 14% Al). The lowest vibration that adds 0.1 or more is at 105 cm⁻¹ (70% Y, 18% S and 12% Al), and adds 0.12. The polar vibrations' mean frequency, weighted by what each adds and taken over inverse squares, is 193 cm⁻¹.", "The lowest optical vibration's kinetic energy is 54% Y and 38% S, and the highest one's 60% Al and 38% S.", "The structure's symmetry forbids piezoelectricity.", "The remaining notes are on the crystal's structure and ground state.", "Another structure of this formula, one from Alexandria in space group Ama2, lies 8 meV per atom below the crystal."]}, "run_times": {"this_property": ["r²SCAN DFPT Γ-point phonons, permittivity and Born charges with their ground state (20 atoms, 36 k-points, further k-points of its own for the field's response): 88 s on 16 vCPUs (Intel Xeon)."]}}